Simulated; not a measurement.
{"formula": "MgNb2Rh3Bi3", "space_group": "Cc", "property": "effective masses", "method": {"name": "r²SCAN without spin–orbit coupling or phonons, as the bare bands' conductivity masses, averaged over each edge's carriers at 300 K", "program": "The DFT code and BoltzTraP2 26.3.1", "known_error": "We have no test on the edges of a gap that may lie between d levels, whose masses depend strongly on the functional."}, "notes": ["A carrier's mass is the harmonic mean over directions.", "The distance to the next band is the least at one k-point, among the states within 0.1 eV of the edge.", "Spin–orbit coupling on its heavy atoms can change the masses markedly.", "Coordinates of k are in the reciprocal axes of the conventional cell."], "caution": "The crystal's structure or ground state is in some doubt; see the notes after the results.", "structure": {"cell": {"a": 7.728, "b": 13.371, "c": 7.729, "beta": 109.62}, "sites": [["Mg", "4a", 0, 0.0861, 0], ["Nb", "4a", 0.002, 0.2513, 0.5087], ["Nb", "4a", 0.008, 0.4166, 0.0088], ["Rh", "4a", 0.3636, 0.405, 0.1158], ["Rh", "4a", 0.3729, 0.2395, 0.6406], ["Rh", "4a", 0.3988, 0.0838, 0.14], ["Bi", "4a", 0.2437, 0.0766, 0.7598], ["Bi", "4a", 0.2503, 0.2453, 0.2618], ["Bi", "4a", 0.2671, 0.4192, 0.7486]], "relaxed_in": "r²SCAN", "starting_structure": "a calculated one from the Open Quantum Materials Database"}, "values": {"electron_mass_mₑ": 0.76, "electron_masses_by_direction_mₑ": {"along b": 0.62, "at 6° from [101]": 0.64, "at 6° from [10−1]": 1.2}, "electron_density_of_states_mass_mₑ": 0.79, "effective_density_of_conduction_states_at_300_K_per_cm3": 1.8e+19, "conduction_bottom_at": "zone-boundary point k = (0, 1, 0)", "distance_to_the_next_conduction_band_eV": 0.25, "hole_mass_mₑ": 2.4, "hole_masses_by_direction_mₑ": {"at 7° from c": 1.1, "along b": 5.7, "at 7° from the normal to the bc plane": 7.7}, "hole_density_of_states_mass_mₑ": 6.1, "effective_density_of_valence_states_at_300_K_per_cm3": 3.8e+20, "valence_top_at": "zone-boundary point k = (0, 1, 0)", "distance_to_the_next_valence_band_eV": 0.03}, "ground_state": {"method": "r²SCAN", "program": "dft", "energy_above_hull_meV_per_atom": 0, "magnetic_order": "none"}, "notes_on_the_results": {"notes": ["The remaining notes are on the crystal's structure and ground state.", "The ground state's band edges weren't searched for again with spin–orbit coupling, so its gap with that may be too wide.", "Spin–orbit coupling narrows the gap in r²SCAN little, if at all. In our tests on such compounds of Pb, Bi or Po, that gap was typically 20 to 30% narrower than HSE06's, which may itself be too wide."]}, "run_times": {"this_property": ["r²SCAN single point with band energies, 6 runs (18 atoms, 4×4×4 k-mesh): from 13 s (bands at 19 k-points) to 2.1 min (bands at 320 k-points) on 16 vCPUs (AMD EPYC), summing to 6.9 min.", "r²SCAN single point with band energies (18 atoms, 4×4×4 k-mesh, bands at 1 k-point): 35 s on 4 vCPUs (AMD EPYC).", "BoltzTraP2, band interpolation and Boltzmann transport (18 atoms, 8 bands, 569 irreducible k-points): 28 s on 4 vCPUs (AMD EPYC).", "Together these used 1.9 vCPU-hours."]}}